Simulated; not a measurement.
{"formula": "K2HBr", "space_group": "Pnma", "property": "electric field gradients and quadrupole couplings", "method": {"name": "r²SCAN+rVV10", "program": "dft", "known_error": "In our tests on 74 crystals, 83 quadrupole couplings of various elements lay typically 10% from the measured ones, and within 25% four times in five, though small ones can be far off."}, "notes": ["The gradients are for atoms at rest. Vzz is the tensor's principal value of largest size. A coupling is the size of eQVzz/h, for the isotope's tabulated quadrupole moment Q (Stone, IAEA, INDC(NDS)-0833, 2021). A site's number counts its element's sites in the structure's order.", "Our tests had no ²H.", "The remaining notes are on the crystal's structure and ground state.", "The gap in r²SCAN+rVV10 is typically 20 to 30% too narrow, by our tests."], "caution": "Some of these results are doubtful; see the notes after them.", "values": {"sites": {"K1": {"Vzz_1e21_V_per_m2": -2.01, "asymmetry": 0.1, "isotope": "39K", "quadrupole_coupling_size_MHz": 2.93, "highest_NQR_line_MHz": 1.47}, "K2": {"Vzz_1e21_V_per_m2": -1.06, "asymmetry": 0.18, "isotope": "39K", "quadrupole_coupling_size_MHz": 1.55, "highest_NQR_line_MHz": 0.779}, "H": {"Vzz_1e21_V_per_m2": -0.028, "asymmetry": 0.96, "isotope": "2H", "quadrupole_coupling_size_MHz": 0.002, "highest_NQR_line_MHz": 0.0019}, "Br": {"Vzz_1e21_V_per_m2": 0.56, "asymmetry": 0.76, "Vzz_axis": "at 60° to its shortest bond (to K)", "isotope": "79Br", "quadrupole_coupling_size_MHz": 4.19, "highest_NQR_line_MHz": 2.29}}}, "structure": {"cell": {"a": 7.403, "b": 4.379, "c": 14.198}, "sites": [["K", "4c", 0.1499, 0.25, 0.2473], ["K", "4c", 0.2116, 0.25, 0.5158], ["H", "4c", 0.4119, 0.25, 0.1093], ["Br", "4c", 0.1006, 0.25, 0.8648]], "relaxed_in": "r²SCAN+rVV10", "starting_structure": "a calculated one from the Alexandria database"}, "ground_state": {"method": "r²SCAN+rVV10", "program": "dft", "energy_above_hull_meV_per_atom": 19, "magnetic_order": "none"}, "notes_on_the_results": {"notes": ["By Löwdin's projections, Br's p orbital along the axis of Vzz holds 1.92 electrons, and the two across it 1.93 each on average. These counts move charge from anions to cations, so they compare only between sites with like neighbours, and to about 0.03 electron. In our tests an imbalance of under 0.2 electron followed the gradient poorly.", "Where the asymmetry is near 1, Vzz's sign and axis say little."]}, "run_times": {"this_property": ["r²SCAN+rVV10 single point with electric field gradients (16 atoms, 84 k-points): 4 s on 16 vCPUs (AMD EPYC).", "r²SCAN+rVV10 single point (16 atoms, 84 k-points): 4 s on 16 vCPUs (AMD EPYC).", "Together these used 2.1 vCPU-minutes."]}}